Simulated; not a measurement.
{"formula": "Tl2SrNpS4", "space_group": "P2/m", "property": "Bader charges", "method": {"name": "r²SCAN+rVV10, with Bader's analysis of the density", "program": "our DFT code", "known_error": "In our tests on over 100 crystals, our DFT code's and VASP's mean charges of an element differed by 0.01 e in the median, and by about 0.3 e at most, in perchlorates, where our DFT code's match a calculation with all the electrons."}, "notes": ["A Bader charge is not an oxidation state: in a salt it's usually smaller, and in an alloy it also counts how the atoms share the space.", "Our own script averages the atoms' charges, and gives any maximum of the density on a bond between two like atoms of a non-metal or metalloid to those atoms.", "The values leave out spin–orbit coupling.", "The remaining notes are on the crystal's structure and ground state.", "A partly filled 5f shell has several states in r²SCAN, and a calculation can end in one that is up to 0.1 eV per atom above the lowest, with another gap and another ranking of the magnetic orders.", "The ground state's moments on neptunium are the spins alone, without the orbital moments that spin–orbit coupling brings. The real moments on neptunium, and their order, may be quite different, or they may vanish.", "r²SCAN puts the filled 5f levels of neptunium too high and the empty ones too low, so the real gap may be much wider than r²SCAN's.", "r²SCAN+rVV10 can choose the wrong magnetic order, or give one to a crystal that really has none."], "structure": {"cell": {"a": 7.21, "b": 4.143, "c": 7.751, "beta": 107.84}, "sites": [["Tl", "1a", 0, 0, 0], ["Tl", "1e", 0.5, 0.5, 0], ["Sr", "1f", 0, 0.5, 0.5], ["Np", "1g", 0.5, 0, 0.5], ["S", "2m", 0.2654, 0, 0.7061], ["S", "2n", 0.2863, 0.5, 0.2972]], "relaxed_in": "r²SCAN+rVV10", "starting_structure": "a calculated one from the Alexandria database"}, "values": {"mean_charges_e": {"Tl": 0.6, "Sr": 1.51, "Np": 2.02, "S": -1.18}, "mean_basin_volumes_Å3": {"Tl": 30.9, "Sr": 18.4, "Np": 19.6, "S": 30.1}}, "ground_state": {"method": "r²SCAN+rVV10", "program": "our DFT code", "energy_above_hull_meV_per_atom": 34, "magnetic_order": "antiferromagnetic"}, "run_times": {"this_property": ["Our DFT code, r²SCAN+rVV10 single point with Bader charges (16 atoms, 100 k-points, spin-polarised): 1.9 min on 16 vCPUs (Intel Xeon)."]}}